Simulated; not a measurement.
{"material": "amorphous ZrSiO₄", "defect": "O vacancy", "method": "These results are calculated by density functional theory, in the hybrid HSE06 unless a key names another functional. The film is modelled by 6 periodic cells, with no surface, which were chosen from 8 for a low energy, a wide gap and few dangling bonds. First the learned potential PET-MAD-S 1.6 quenched them from the melt at about 70 K/ps, with springs to keep hot anions from pairing. r²SCAN then aged each by keeping whichever of over 100 local disturbances lowered it, and r²SCAN+rVV10 relaxed it to zero stress. Plain r²SCAN then relaxed its atoms once more. Each site is a random O atom of a cell. The film only relaxes about the defect, and isn't melted or annealed with it. The search can move the defect by a bond or more, and to another place at each charge. Our plane-wave PAW DFT code relaxed each charge at fixed volume and spin, first in r²SCAN (500 eV) from distorted starts and from the neighbouring charges' structures, and then in HSE06 (450 eV) from the best of those, at Γ. Spin–orbit coupling and zero-point motion are left out. Charged cells have Kumagai and Oba's correction, and vertical levels that of Gake et al., both in our own code, with the film's dielectric constants from perturbation theory in r²SCAN, at Γ in one to three of its cells.", "known_error": "In our tests, mostly on vacancies, H and main-group guests in oxides and nitrides, a site's thermodynamic level in HSE06 moved by 0.05 eV in VASP at the same structures (root mean square), by 0.2 in a cell four times as large, and by 0.2 with 60% more starts, which moved a mean of six sites by 0.1. Most hardly moved, and a few by 1 eV or more. Those starts moved HSE06's vertical levels by 0.4 eV, and formation energies in both HSE06 and r²SCAN by 0.2, apart from two sites in Si₃N₄. Where we compared them, HSE06's gaps of such cells lay from about 1.5 eV under measured ones (SiO₂ and AlN) to about 1 over (Nb₂O₅), so whether a level near an edge is in a real film's gap isn't settled.", "check_against_measurements": "In HSE06, eleven vertical levels in amorphous oxides were 0.9 eV from measured absorption, photoemission and detrapping energies (root mean square), which misses our bar of 0.6, though an absorption also has the attraction that these leave out. The error in a change was 1.2 eV, against 2.1 for predicting none. HSE06's thermodynamic levels in two silicate glasses failed against redox potentials in melts: under 80% of pairs were in order, and changes were worse than predicting none. A melt compensates each charge and these cells don't, and the errors follow the defect's charge, by about 1 eV for each unit.", "definitions": "A level is the Fermi level at which two relaxed charges are equal in energy, whatever barrier lies between them. A vertical level keeps the atoms of its first charge, and has no attraction between electron and hole. Each method's edges are its own highest filled and lowest empty levels of the same cell with nothing added. They can be tail states, and they and the film's own traps can lie on the miscoordinated atoms that a fast quench leaves. U is the level at which a charge gains an electron less that at which it loses one. It is given only at sites where every carrier is on or beside the defect, so its mean needn't be the difference of the mean levels. A carrier counts as spread if under about half of it lies in a sphere of 15 atoms' volume. So small a cell can't hold a shallow, hydrogen-like state. A state with no unpaired electron is spin-restricted. Each method has its own state of each charge, which is the lowest that it found, except that one with a spread carrier has to be 0.7 eV lower to count, and one with a carrier trapped elsewhere 0.5 eV. Charges that weren't tried can be lower, as the film itself can trap further carriers. A bond is any contact within 0.45 Å of the covalent radii's sum that no third atom bridges at over 80°. Formation energies have the Fermi level at the method's own valence edge, and exchange atoms with O₂ molecules. They leave out what the glass itself gained, where undoing the defect shows a gain. That as first relaxed is of the vacancy where it was made, with no search. An atom's spin or share is that in its Voronoi cell.", "charges_tried": ["+2", "+1", "0", "−1", "−2"], "site": "5 of 6", "place_angstrom": [3.8, 9.2, 0.56], "bonds_of_the_O_that_was_there_in_r2scan": "Zr at 1.93, Zr at 1.98 Å", "the_host_cells_atoms_by_number_of_bonds_in_r2scan": {"O": {"2": 34, "3": 36, "4": 2}, "Si": {"4": 16, "5": 2}, "Zr": {"5": 5, "6": 8, "7": 3, "8": 2}}, "structure_before_relaxing_made_from_the_r2scan_host": {"lattice_angstrom": [[11.803, -0.205, 0.02], [-0.202, 11.29, 0.054], [0.018, 0.055, 11.088]], "positions_angstrom": {"O1": [4.84, 5.66, 4.87], "O2": [3.04, 10.7, 7.77], "O3": [6.92, 8.67, 2.44], "O4": [7.75, 3.06, 1.81], "O5": [8.9, 2.7, 4.24], "O6": [6.62, 10.91, 5.34], "O7": [11.42, 4.5, 10.16], "O8": [1.6, 6.0, 0.35], "O9": [10.36, 0.57, 4.8], "O10": [9.71, 6.46, 0.41], "O11": [6.8, 9.79, 11.01], "O12": [1.65, 3.48, 7.23], "O13": [2.8, 0.0, 2.19], "O14": [5.56, 0.78, 7.35], "O15": [2.53, 6.04, 6.78], "O16": [4.6, 2.65, 2.06], "O17": [0.1, 8.46, 0.09], "O18": [9.66, 9.51, 0.78], "O19": [3.45, 1.85, 8.62], "O20": [-0.08, 5.3, 6.83], "O21": [6.94, 4.26, 6.98], "O22": [9.38, 7.53, 2.69], "O23": [0.31, 4.27, 1.89], "O24": [11.56, 6.36, 2.24], "O25": [3.39, 4.48, 8.83], "O26": [10.3, 9.24, 7.21], "O27": [2.0, 6.81, 2.85], "O28": [7.68, 6.57, 7.93], "O29": [9.44, 4.84, 2.73], "O30": [5.14, 10.77, 2.9], "O31": [6.4, 9.01, 8.49], "O32": [1.45, 2.07, 1.13], "O33": [4.17, 3.37, 6.58], "O34": [1.29, 8.64, 7.42], "O35": [7.67, 7.07, 4.68], "O36": [1.55, 6.72, 8.95], "O37": [10.91, 10.2, 9.64], "O38": [3.96, 11.21, 5.28], "O39": [0.97, 7.35, 5.25], "O40": [2.26, 9.11, 3.93], "O41": [5.67, 1.91, 4.82], "O42": [4.54, 7.78, 3.48], "O43": [0.74, 11.01, 5.52], "O44": [7.66, 1.37, 10.82], "O45": [4.85, 11.05, 9.63], "O46": [0.52, 0.98, 3.12], "O47": [11.47, 2.11, 9.38], "O48": [2.64, 4.49, 2.29], "O49": [7.05, 4.51, 3.92], "O50": [8.62, 11.03, 8.54], "O51": [10.36, 7.45, 4.99], "O52": [7.32, 6.33, 1.58], "O53": [0.27, 10.95, 0.82], "O54": [6.78, 4.69, 9.61], "O55": [3.39, 8.17, 6.28], "O56": [9.96, 2.01, 0.9], "O57": [9.12, 4.36, 8.5], "O58": [11.32, 9.68, 3.53], "O59": [10.05, 2.44, 6.69], "O60": [8.86, 8.61, 9.33], "O61": [8.16, 0.5, 2.21], "O62": [6.96, 7.34, 10.33], "O63": [5.2, 5.21, 2.16], "O64": [3.73, 7.69, 8.8], "O65": [4.67, 6.9, 11.0], "O66": [8.72, 9.48, 4.32], "O67": [11.48, 2.94, 4.62], "O68": [10.67, 6.86, 8.58], "O69": [4.23, 4.42, 11.19], "O70": [2.75, 2.14, 4.15], "O71": [1.81, 4.79, 4.79], "Si72": [9.73, 9.84, 8.59], "Si73": [7.65, 4.94, 8.26], "Si74": [3.2, 3.25, 7.83], "Si75": [4.25, 0.46, 8.34], "Si76": [2.5, 7.51, 7.68], "Si77": [9.95, 6.15, 1.97], "Si78": [5.6, 0.52, 5.74], "Si79": [1.34, 0.57, 1.73], "Si80": [8.29, 3.77, 3.19], "Si81": [4.1, 4.13, 1.69], "Si82": [11.12, 9.65, 0.08], "Si83": [11.67, -0.24, 4.31], "Si84": [10.16, 2.16, 5.12], "Si85": [7.5, 7.87, 8.85], "Si86": [8.97, 7.92, 4.28], "Si87": [8.39, 1.69, 1.14], "Si88": [1.3, 5.62, 1.9], "Si89": [1.41, 4.88, 6.36], "Zr90": [2.38, 10.02, 6.02], "Zr91": [6.99, 11.2, 9.65], "Zr92": [3.08, 6.81, 4.72], "Zr93": [0.36, 8.09, 3.58], "Zr94": [11.3, 7.53, 6.87], "Zr95": [6.24, 6.6, 3.38], "Zr96": [5.0, 8.76, 10.14], "Zr97": [8.11, 8.26, 0.83], "Zr98": [10.86, 3.55, 8.13], "Zr99": [7.22, 10.44, 3.47], "Zr100": [1.23, 3.14, 3.44], "Zr101": [3.76, 9.4, 2.48], "Zr102": [5.73, 3.96, 5.52], "Zr103": [11.62, 2.78, 11.2], "Zr104": [4.21, 1.22, 3.32], "Zr105": [3.13, 5.95, 10.06], "Zr106": [11.59, 6.54, 10.23], "Zr107": [6.14, 5.48, 0.19]}}, "gap_in_hse06_ev": 5.63, "gap_in_r2scan_ev": 4.43, "levels": [{"charges": "+2/+1", "above_valence_edge_in_hse06_ev": 4.1, "below_conduction_edge_in_hse06_ev": 1.53, "above_valence_edge_in_r2scan_ev": 3.23}, {"charges": "+1/0", "above_valence_edge_in_hse06_ev": 3.64, "below_conduction_edge_in_hse06_ev": 1.98, "above_valence_edge_in_r2scan_ev": 2.99}, {"charges": "0/−1", "above_valence_edge_in_hse06_ev": 4.85, "below_conduction_edge_in_hse06_ev": 0.78, "above_valence_edge_in_r2scan_ev": 4.02}, {"charges": "−1/−2", "above_valence_edge_in_hse06_ev": 5.27, "below_conduction_edge_in_hse06_ev": 0.36, "above_valence_edge_in_r2scan_ev": 4.45}, {"charges": "+2/0", "above_valence_edge_in_hse06_ev": 3.87, "below_conduction_edge_in_hse06_ev": 1.76, "above_valence_edge_in_r2scan_ev": 3.11}], "vertical_levels": [{"from_charge": "+2", "to_charge": "+1", "above_valence_edge_in_hse06_ev": 5.38, "below_conduction_edge_in_hse06_ev": 0.25}, {"from_charge": "+1", "to_charge": "+2", "above_valence_edge_in_hse06_ev": 2.09, "below_conduction_edge_in_hse06_ev": 3.54}, {"from_charge": "+1", "to_charge": "0", "above_valence_edge_in_hse06_ev": 5.2, "below_conduction_edge_in_hse06_ev": 0.43}, {"from_charge": "0", "to_charge": "+1", "above_valence_edge_in_hse06_ev": 2.26, "below_conduction_edge_in_hse06_ev": 3.37}, {"from_charge": "0", "to_charge": "−1", "above_valence_edge_in_hse06_ev": 5.81, "below_conduction_edge_in_hse06_ev": -0.19, "notes_on_hse06": ["Here it lies within the conduction band."]}, {"from_charge": "−1", "to_charge": "0", "above_valence_edge_in_hse06_ev": 3.83, "below_conduction_edge_in_hse06_ev": 1.8}, {"from_charge": "−1", "to_charge": "−2", "above_valence_edge_in_hse06_ev": 6.18, "below_conduction_edge_in_hse06_ev": -0.55, "notes_on_hse06": ["Here it lies within the conduction band."]}, {"from_charge": "−2", "to_charge": "−1", "above_valence_edge_in_hse06_ev": 4.4, "below_conduction_edge_in_hse06_ev": 1.23}], "u_by_charge_in_hse06_ev": {"+1": -0.45, "0": 1.2, "−1": 0.43}, "neutral_formation_energy_as_first_relaxed_in_hse06_ev": 6.57, "neutral_formation_energy_as_first_relaxed_in_r2scan_ev": 6.67, "states_in_hse06": [{"charge": "+2", "unpaired_electrons": 0, "lowest_of_the_charges_tried_at_fermi_levels": "below 3.87 eV", "formation_energy_in_hse06_ev": -2.37, "formation_energy_in_r2scan_ev": -0.66, "correction_included_in_hse06_ev": 0.44, "O_atoms_that_moved_over_1.2_angstrom_and_may_have_moved_the_defect": 1, "unpaired_electrons_tried_in_either_method": [0], "starts": {"HSE06": 1, "r²SCAN": 10}, "largest_force_ev_per_angstrom": 0.032, "relaxed_positions_of_atoms_that_moved_over_0.15_angstrom": {"O2": [3.46, 10.31, 7.99], "O3": [6.86, 8.86, 2.38], "O4": [7.78, 3.39, 1.84], "O6": [6.49, 10.96, 5.26], "O10": [9.67, 6.29, 0.46], "O11": [6.64, 9.81, 10.85], "O12": [1.46, 3.47, 7.11], "O13": [2.8, -0.07, 1.97], "O14": [5.45, 0.95, 7.19], "O16": [4.48, 2.67, 1.56], "O17": [-0.09, 8.45, 0.1], "O18": [9.46, 9.57, 0.76], "O19": [3.11, 1.61, 8.32], "O21": [6.84, 4.01, 7.14], "O25": [2.89, 4.08, 9.17], "O26": [10.09, 9.11, 7.25], "O28": [7.51, 6.32, 8.09], "O29": [9.49, 4.99, 2.96], "O31": [6.08, 8.59, 8.55], "O33": [4.05, 3.52, 6.79], "O35": [7.7, 7.23, 4.67], "O36": [1.42, 6.64, 8.88], "O37": [10.69, 10.11, 9.62], "O41": [5.51, 1.97, 4.68], "O43": [0.77, 10.86, 5.55], "O44": [7.71, 1.62, 10.94], "O45": [4.93, 11.4, 9.61], "O48": [2.68, 4.58, 2.14], "O49": [7.12, 4.54, 4.18], "O50": [8.4, 10.89, 8.58], "O52": [7.36, 6.4, 1.81], "O54": [6.97, 4.4, 9.82], "O56": [9.98, 2.18, 1.05], "O60": [8.6, 8.45, 9.39], "O61": [8.02, 0.78, 2.32], "O62": [6.81, 7.05, 10.54], "O63": [5.38, 4.98, 2.29], "O64": [3.62, 7.51, 8.89], "O65": [3.97, 8.88, 11.54], "O69": [4.46, 5.04, 11.2], "O70": [2.89, 2.27, 3.89], "Si72": [9.48, 9.67, 8.63], "Si73": [7.64, 4.71, 8.36], "Si74": [2.92, 3.16, 7.85], "Si78": [5.47, 0.58, 5.6], "Si80": [8.35, 3.9, 3.36], "Si81": [4.14, 4.25, 1.57], "Si82": [10.94, 9.65, 0.08], "Si85": [7.26, 7.59, 9.03], "Si87": [8.41, 1.92, 1.26], "Zr91": [7.03, 11.42, 9.86], "Zr95": [6.25, 6.51, 3.57], "Zr96": [4.63, 9.25, 9.7], "Zr97": [7.93, 8.3, 0.83], "Zr101": [3.85, 9.29, 2.4], "Zr102": [5.62, 3.89, 5.65], "Zr104": [4.21, 1.3, 2.96], "Zr105": [2.93, 5.85, 9.97], "Zr107": [6.59, 5.14, 0.46]}}, {"charge": "+1", "unpaired_electrons": 1, "carriers": "on or beside the defect", "formation_energy_in_hse06_ev": 1.73, "formation_energy_in_r2scan_ev": 2.57, "correction_included_in_hse06_ev": 0.1, "O_atoms_that_moved_over_1.2_angstrom_and_may_have_moved_the_defect": 1, "atoms_with_most_spin": [{"atom": "Zr107", "spin": 0.38, "from_where_the_vacancy_was_made_angstrom": 4.5, "bonds": "O at 1.94, O at 2.04, O at 2.10, O at 2.16, O at 2.21 Å"}, {"atom": "Zr105", "spin": 0.31, "from_where_the_vacancy_was_made_angstrom": 3.9, "bonds": "O at 1.93, O at 2.03, O at 2.08, O at 2.10, O at 2.17 Å"}], "unpaired_electrons_tried_in_either_method": [1], "starts": {"HSE06": 1, "r²SCAN": 20}, "largest_force_ev_per_angstrom": 0.021, "relaxed_positions_of_atoms_that_moved_over_0.15_angstrom": {"O2": [3.46, 10.31, 7.99], "O11": [6.76, 9.87, 10.88], "O12": [1.51, 3.45, 7.07], "O19": [3.18, 1.63, 8.3], "O25": [3.02, 4.18, 8.99], "O28": [7.54, 6.5, 7.98], "O31": [6.2, 8.88, 8.41], "O33": [4.11, 3.48, 6.66], "O44": [7.77, 1.53, 10.9], "O45": [4.9, 11.36, 9.69], "O60": [8.68, 8.54, 9.31], "O62": [6.74, 7.32, 10.36], "O65": [4.0, 8.9, 11.54], "Si74": [2.99, 3.17, 7.75], "Si85": [7.31, 7.8, 8.88], "Si87": [8.45, 1.77, 1.24], "Zr91": [7.06, 11.39, 9.76], "Zr96": [4.68, 9.2, 9.7]}}, {"charge": "0", "unpaired_electrons": 0, "carriers": "on or beside the defect", "lowest_of_the_charges_tried_at_fermi_levels": "above 3.87 eV and below 4.85 eV", "formation_energy_in_hse06_ev": 5.37, "formation_energy_in_r2scan_ev": 5.56, "O_atoms_that_moved_over_1.2_angstrom_and_may_have_moved_the_defect": 1, "other_minima": [{"uncorrected_energy_over_this_in_hse06_ev": 1.2, "unpaired_electrons": 0}], "unpaired_electrons_tried_in_either_method": [0, 2], "starts": {"HSE06": 2, "r²SCAN": 25}, "largest_force_ev_per_angstrom": 0.038, "relaxed_positions_of_atoms_that_moved_over_0.15_angstrom": {"O65": [3.96, 8.86, 11.74], "Zr96": [5.04, 8.6, 10.11]}}, {"charge": "−1", "unpaired_electrons": 1, "carriers": "on or beside the defect", "lowest_of_the_charges_tried_at_fermi_levels": "above 4.85 eV and below 5.27 eV", "formation_energy_in_hse06_ev": 10.22, "formation_energy_in_r2scan_ev": 9.58, "correction_included_in_hse06_ev": 0.21, "O_atoms_that_moved_over_1.2_angstrom_and_may_have_moved_the_defect": 1, "atoms_with_most_spin": [{"atom": "Zr96", "spin": 0.41, "from_where_the_vacancy_was_made_angstrom": 2.0, "bonds": "O at 2.00, O at 2.14, O at 2.21, O at 2.27, O at 2.28 Å"}, {"atom": "Zr107", "spin": 0.17, "from_where_the_vacancy_was_made_angstrom": 4.3, "bonds": "O at 1.98, O at 2.07, O at 2.12, O at 2.16, O at 2.22 Å"}], "unpaired_electrons_tried_in_either_method": [1], "starts": {"HSE06": 1, "r²SCAN": 25}, "largest_force_ev_per_angstrom": 0.035, "relaxed_positions_of_atoms_that_moved_over_0.15_angstrom": {"O11": [6.79, 9.67, 11.13], "O14": [5.5, 0.91, 7.22], "O44": [7.71, 1.25, 10.91], "O45": [4.96, 11.32, 9.62], "O65": [3.76, 8.91, 11.72], "Zr91": [6.97, 11.07, 9.76], "Zr96": [5.08, 8.43, 10.29]}}, {"charge": "−2", "unpaired_electrons": 0, "carriers": "on or beside the defect", "lowest_of_the_charges_tried_at_fermi_levels": "above 5.27 eV", "formation_energy_in_hse06_ev": 15.49, "formation_energy_in_r2scan_ev": 14.03, "correction_included_in_hse06_ev": 0.66, "O_atoms_that_moved_over_1.2_angstrom_and_may_have_moved_the_defect": 1, "unpaired_electrons_tried_in_either_method": [0], "starts": {"HSE06": 1, "r²SCAN": 23}, "largest_force_ev_per_angstrom": 0.008, "relaxed_positions_of_atoms_that_moved_over_0.15_angstrom": {"O3": [6.95, 8.6, 2.64], "O11": [6.75, 9.67, 11.16], "O14": [5.5, 0.96, 7.19], "O16": [4.55, 2.63, 1.92], "O41": [5.61, 1.94, 4.67], "O44": [7.73, 1.22, 10.92], "O45": [4.99, 11.41, 9.6], "O52": [7.43, 6.23, 1.64], "O53": [0.16, 10.88, 0.88], "O60": [8.87, 8.62, 9.17], "O61": [8.27, 0.43, 2.3], "O62": [7.11, 7.25, 10.28], "O65": [3.66, 9.0, 11.64], "O69": [4.19, 4.58, 11.21], "Si75": [4.32, 0.58, 8.28], "Zr91": [6.97, 11.04, 9.76], "Zr96": [5.09, 8.4, 10.38], "Zr97": [7.95, 8.14, 0.91], "Zr104": [4.21, 1.17, 3.16], "Zr107": [6.05, 5.61, 0.19]}}]}